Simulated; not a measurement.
{"fragment": "C", "formula": "C", "covered_by": "CO*, 10 in the cell, or 9.0 a nm²", "face": "Mo(321)", "about": "Part of a network of reactions for the thermal atomic layer deposition of Mo on itself. The slab was cut from the crystal at rev-vdW-DF2's lattice (a = 3.149 Å), and is 8.2 Å thick, with its lowest 45% of atoms held. It has narrow (110) terraces, between close-packed steps. In rev-vdW-DF2's tests of this slab with Cl, CO and an adatom, a finer k-mesh than the energies' moved an energy of adsorption by up to 0.02 eV (0.9%), a wider cell (where the site was the same) by 0.010 eV (0.5%), and more held layers by 0.007 eV (0.4%), where the percentages are of those energies' mean size.", "method": "Plane-wave PAW DFT in our DFT code. rev-vdW-DF2 made the structures and vibrations, from starts that learned potentials proposed, and r²SCAN+rVV10, optB88-vdW and RPBE are single points on those structures. optB88-vdW is close kin to rev-vdW-DF2, so their agreement shows little. RPBE has no dispersion, so it binds large fragments too weakly, to the slab and to each other. A star marks what is adsorbed. Energies are electronic, with no zero-point energy unless they say so. PET-MAD ran with D3 dispersion. The slab is Mo66, with its lowest 30 atoms held, in a cell of 1.11 nm² by 25 Å, with a dipole correction. Its k-mesh is 2×2 shifted for structures and 3×3 for energies, which are extrapolated from a Gaussian smearing of 0.2 eV. Each energy had a search for lower electronic states. rev-vdW-DF2's also tested for a magnet, and the other methods have spin only where it found one. In a bond or a structure the slab's atoms are marked (s) and the layer's (l), and z is from the slab's highest atom under the layer alone. Atoms count as bonded within 1.22 times the sum of their covalent radii plus 0.1 Å, and hollows of different stacking aren't told apart. Wavenumbers are with the slab held still, so by the reduced mass the stretch of a bond to one of its atoms is too low, by up to about half where that atom is much the lighter. The layer is held still too, so the stretch of a heavy atom's bond to one of its light atoms can be several times too low. The layer's copies are spectators, and whatever the equation names is added to them. Every structure has that same count, which stay whole on the slab but are arranged anew, and its energy is taken against the layer alone, as its own search arranged it, which needn't be the lowest way. What is added can squeeze the spectators into the rest of a small cell, which can cost more than on a wide face at this coverage. Only a metal atom that is added, bare or in a complex, may bond to spectators, and not if one of its ligands is their like. Any other bond to one counts as another species, and so as another step. Whether such a layer would form, or last at a process's temperature, isn't tested here.", "the_layer_alone_in_rev-vdW-DF2": {"copies_by_their_bonds": {"C to 4 Mo; O to 1 Mo": 3, "C to 3 Mo; O to 2 Mo": 2, "C to 1 Mo": 2, "C to 2 Mo; O to 1 Mo": 1, "C to 3 Mo": 1, "C to 3 Mo; O to 1 Mo": 1}}, "known_errors": ["Against 9 binding energies of H, O and small molecules on Ru, Rh and Ir, derived from measurements, the mean absolute error was 0.33 eV (29% of the mean size) in rev-vdW-DF2, 0.49 (43%) in r²SCAN+rVV10, 0.33 (29%) in optB88-vdW and 0.29 (25%) in RPBE. In rev-vdW-DF2, all of them were too strong. RPBE's error is mostly that of NH₃ and two alkanes, which it binds too weakly or not at all. In rev-vdW-DF2, 7 differences between them of over 0.2 eV (0.61 on average) were 25% off, and 100% had the right sign. So rev-vdW-DF2 missed our pass mark (0.2 eV and 25%, with differences under 50% off and 85% right in sign). Trends between faces are barely tested. No measured case had a halogen, a precursor or a large ligand, or was on Mo or a compound.", "That check is of clean faces. Among spectators only two values were checked, water's binding among O on Ru and CO's barrier to burning among O on Rh (with 0.44 of a layer, against the measured 0.5), and the mean absolute error was 0.18 eV (20% of the mean size) in rev-vdW-DF2, 0.33 (37%) in r²SCAN+rVV10, 0.18 (21%) in optB88-vdW and 0.27 (30%) in RPBE. These are too few for a pass.", "A lower arrangement may exist. A fragment that is no step's reactant has seldom had such a start.", "Of 161 random states and tops on covered faces, a search twice as long from another seed found one lower by over 0.1 eV for 29 (18%), by 1.12 eV at most, and only a higher one for 25. It found one for 1 of the 2 that had none.", "In 14 random cases with no spin in the narrower cells, VASP's r²SCAN+rVV10 gave the saddles' heights over their two ends within 0.008 eV of this program's on average (1.0% of their mean size), and 0.04 eV at worst."], "search": "The learned potential PET-MAD relaxed 68 starts, and then 48 changes to the lowest. Some were set aside, as a spectator broke up (9 starts); it bonded to a spectator (5 starts); a spectator rose out of contact with the slab (4 starts). Another learned potential relaxed the lowest again. DFT relaxed 5 of the proposed structures.", "reaction": "CH4(g) → C* + 2 H2(g)", "its_energy_eV": {"covered": {"rev-vdW-DF2": 0.86, "r²SCAN+rVV10": 1.12, "optB88-vdW": 0.95, "RPBE": 1.42, "range": "0.56 eV, 51% of their mean size (0.26 eV without RPBE)", "signs": "agree"}, "clean": {"rev-vdW-DF2": 0.99, "r²SCAN+rVV10": 1.09, "optB88-vdW": 1.03, "RPBE": 1.34}}, "rise_from_the_clean_face_eV": {"rev-vdW-DF2": -0.13, "r²SCAN+rVV10": 0.02, "optB88-vdW": -0.09, "RPBE": 0.08, "range": "0.21 eV, of values near zero (0.15 eV without RPBE)", "signs": "differ, but only by RPBE's"}, "in_rev-vdW-DF2": {"bonded": "C to 5 Mo", "bonded_on_the_clean_face": "C to 4 Mo", "bonds_to_the_slab_Å": {"C1–Mo(s)": [2.01, 2.05, 2.14, 2.14, 2.27]}, "bader_charge_e": -1.35, "work_function_eV": {"the_layer_alone": 5.98, "with_it": 5.8}, "wavenumbers_cm-1": "355 550 734", "to_the_nearest_spectators_Å": ["C1–C(l) 3.19", "C1–C(l) 3.44", "C1–C(l) 3.48"], "structure_Å": "C1 0.00 0.00 -0.44; Mo(s) 0.39 0.46 -2.62; Mo(s) -1.93 -0.43 -0.97; Mo(s) 0.34 -2.04 -1.00; Mo(s) -0.58 2.06 -0.31; Mo(s) 1.87 0.54 0.05; C(l) 1.59 1.61 1.81; C(l) -2.65 1.88 0.69; C(l) -1.08 -3.30 -0.09"}, "notes_on_the_results": {"doubts": ["C*, with the layer, moves an atom of the slab by about 0.84 Å, so it doesn't simply lie on the face as that was cut."]}, "run_times": ["a search for a fragment's layers with the learned potential PET-MAD (110 atoms): 4,876 s on 16 vCPUs (AMD EPYC).", "anneals by molecular dynamics, and relaxations with a learned potential, and not DFT (86 atoms): 76 s on one shared H100.", "relaxations with a learned potential, and not DFT, 2 runs (86 to 87 atoms): 1 to 2 s each on one shared H100.", "rev-vdW-DF2 relaxation of a slab in our DFT code, 10 runs (86 to 87 atoms): 159 to 442 s each on 16 vCPUs (AMD EPYC, Intel Xeon).", "rev-vdW-DF2 single point on a slab in our DFT code, with a search for lower electronic states, 3 runs (86 to 87 atoms): 34 to 448 s each on 16 vCPUs (AMD EPYC).", "a search for a fragment's poses with the learned potential PET-MAD (67 atoms): 55 s on 16 vCPUs (Intel Xeon).", "a search for a fragment's poses among spectators with the learned potential PET-MAD (87 atoms): 594 s on 16 vCPUs (Intel Xeon).", "r²SCAN+rVV10 single point on a slab in our DFT code, with a search for lower electronic states, 2 runs (86 to 87 atoms): 206 to 540 s each on 16 vCPUs (AMD EPYC, Intel Xeon).", "optB88-vdW single point on a slab in our DFT code, with a search for lower electronic states, 2 runs (86 to 87 atoms): 60 to 91 s each on 16 vCPUs (AMD EPYC).", "RPBE single point on a slab in our DFT code, with a search for lower electronic states, 2 runs (86 to 87 atoms): 72 to 86 s each on 16 vCPUs (AMD EPYC, Intel Xeon).", "rev-vdW-DF2 force constants of an adsorbate by finite differences in our DFT code (87 atoms): 247 s on 16 vCPUs (Intel Xeon)."]}